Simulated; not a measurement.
{"formula": "MgMnRh14", "space_group": "P4/mmm", "property": "relaxed structure and formation energy", "method": {"name": "r²SCAN", "program": "dft", "known_error": "On magnetic metals in our tests, it missed measured formation enthalpies by 0.08 eV per atom and volumes by 2% on average. Its competing phases and elements may have used any of our builds. Put on one zero, their energies agreed within 0.13 meV per atom in nine of ten, but about one magnetic run in fifty ended in another state."}, "notes": ["A learned potential took the relaxation's first steps, and DFT finished it. No distortion of lower symmetry was looked for, except any that an order of spins or orbitals brings, so the crystal may be unstable against one.", "The hull is built from a list of measured and predicted phases of these elements, in the same method. Most of those were relaxed by a learned potential and then loosely by DFT, which in a few left the potential's cell as it was.", "In our tests the cohesive energies of 22 transition metals missed by 0.4 eV per atom on average, and a compound carries its elements' errors in proportion.", "The states at the Fermi level are averaged over about 0.1 eV.", "A label such as Rh1 counts that element's sites, in the structure's order.", "The formation energy is relative to hcp Mg, antiferromagnetic δ-Mn (lower in r²SCAN than its usual form) and fcc Rh.", "Our list of phases has no other structure of this formula, so none was compared.", "r²SCAN can give a metal moments that are too large, or that the real one lacks, and can choose the wrong order."], "values": {"formation_energy_eV_per_atom": -0.108, "energy_above_hull_meV_per_atom": 31, "cohesive_energy_eV_per_atom": 5.18, "band_gap_eV": 0.0, "states_at_fermi_level_per_eV_per_atom": 1.09, "unenhanced_sommerfeld_coefficient_mJ_per_K2_per_mol_of_atoms": 2.56, "density_g_per_cm3": 11.4, "volume_Å3_per_atom": 13.84, "magnetic_order": "antiferromagnetic", "kind_of_order_is_decided_in_this_method": true, "net_moment_μB_per_formula_unit": 0.0, "dimensions_of_bonding": 3, "is_polar": false, "nearest_neighbours_Å": {"Rh–Rh": 2.67, "Mg–Rh": 2.69, "Mn–Rh": 2.69}, "neighbours": {"Mg": "12 Rh (4 at 2.69 and 8 at 2.73 Å) [cuboctahedron]", "Mn": "12 Rh (4 at 2.69 and 8 at 2.71 Å) [cuboctahedron]", "Rh1, Rh2 and Rh3": "12 Rh at 2.67 to 2.69 Å [cuboctahedron]", "Rh4": "2 Mg at 2.69 Å, 2 Mn at 2.69 Å and 8 Rh at 2.72 Å [cuboctahedron]", "Rh5": "10 Rh at 2.67 to 2.72 Å, 1 Mn at 2.71 Å and 1 Mg at 2.73 Å [cuboctahedron]"}, "shortest_distances_of_other_pairs_Å": {"Mg–Mn": 3.8}, "lowest_mixture_of_other_formulas": [{"formula": "MgRh7", "space_group": "Fm-3m", "share_of_atoms": 0.5, "formation_energy_eV_per_atom": -0.15, "structure_is_from": "Alexandria"}, {"formula": "MnRh7", "space_group": "Fm-3m", "share_of_atoms": 0.5, "formation_energy_eV_per_atom": -0.129, "structure_is_by_analogy": true}], "energy_above_that_mixture_meV_per_atom": 31}, "structure": {"cell": {"a": 5.377, "c": 7.66}, "sites": [["Mg", "1a", 0, 0, 0], ["Mn", "1c", 0.5, 0.5, 0], ["Rh", "1b", 0, 0, 0.5], ["Rh", "1d", 0.5, 0.5, 0.5], ["Rh", "2e", 0, 0.5, 0.5], ["Rh", "2f", 0, 0.5, 0], ["Rh", "8r", 0.2515, 0.2515, 0.2542]], "relaxed_in": "r²SCAN", "before_relaxation": {"source": "a calculated one from the Alexandria database", "space_group": "P4/mmm", "cell": {"a": 5.428, "c": 7.728}, "sites": [["Mg", "1a", 0, 0, 0], ["Mn", "1c", 0.5, 0.5, 0], ["Rh", "1b", 0, 0, 0.5], ["Rh", "1d", 0.5, 0.5, 0.5], ["Rh", "2e", 0, 0.5, 0.5], ["Rh", "2f", 0, 0.5, 0], ["Rh", "8r", 0.2521, 0.2521, 0.2524]]}}, "run_times": {"relaxation_and_ground_state": ["The learned potential PET-OMat, first guess at the structure, which DFT may not use (16 atoms): 6 s on 4 vCPUs (AMD EPYC).", "r²SCAN single point (16 atoms, 36 k-points, spin-polarised): 61 s on 4 vCPUs (Intel Xeon).", "r²SCAN relaxation, 3 runs (spin-polarised): from 20 s (16 atoms, 245 k-points, 5 steps) to 1.8 min (32 atoms, 486 k-points, 4 steps) on 16 vCPUs (Intel Xeon), summing to 2.7 min.", "r²SCAN single point, 9 runs (spin-polarised): from 13 s (16 atoms, 250 k-points, light settings) to 1.8 min (32 atoms, 486 k-points) on 16 vCPUs (Intel Xeon), summing to 6.2 min.", "r²SCAN single point, 2 runs (16 atoms, spin-polarised, light settings): 26 s (192 k-points) and 27 s (200 k-points) on 4 vCPUs (Intel Xeon).", "r²SCAN single point with band energies (32 atoms, 486 k-points, bands at 69 k-points, spin-polarised): 75 s on 16 vCPUs (AMD EPYC).", "Together these used 2.9 vCPU-hours."]}}